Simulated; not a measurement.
{"formula": "Y2TiIr4Ga3", "space_group": "P-4m2", "property": "electric field gradients and quadrupole couplings", "method": {"name": "r²SCAN", "program": "dft", "known_error": "These runs use's own PAW data, which differ from the ground state's."}, "notes": ["The gradients are for atoms at rest. Vzz is the tensor's principal value of largest size. A coupling is the size of eQVzz/h, for the isotope's tabulated quadrupole moment Q (Stone, IAEA, INDC(NDS)-0833, 2021). A site's number counts its element's sites in the structure's order.", "Spin–orbit coupling is left out, which can move the gradients at and beside Ir. In our tests it moved some heavy elements' by next to nothing, and Bi's in Bi₂Se₃ by over half."], "caution": "Some of these results are doubtful; see the notes after them.", "structure": {"cell": {"a": 4.125, "c": 10.647}, "sites": [["Y", "2g", 0, 0.5, 0.2722], ["Ti", "1a", 0, 0, 0], ["Ir", "1c", 0.5, 0.5, 0.5], ["Ir", "1d", 0, 0, 0.5], ["Ir", "2g", 0, 0.5, 0.8601], ["Ga", "1b", 0.5, 0.5, 0], ["Ga", "2g", 0, 0.5, 0.6274]], "relaxed_in": "r²SCAN", "starting_structure": "a calculated one from the Alexandria database"}, "values": {"sites": {"Y": {"Vzz_1e21_V_per_m2": 0.74, "asymmetry": 0.61}, "Ti": {"Vzz_1e21_V_per_m2": 0.38, "asymmetry": 0.0, "isotope": "49Ti", "quadrupole_coupling_size_MHz": 2.24, "highest_NQR_line_MHz": 0.481}, "Ir1": {"Vzz_1e21_V_per_m2": 30.4, "asymmetry": 0.0, "Vzz_axis": "along c", "isotope": "191Ir", "quadrupole_coupling_size_MHz": 600, "highest_NQR_line_MHz": 300}, "Ir2": {"Vzz_1e21_V_per_m2": 27.7, "asymmetry": 0.0, "Vzz_axis": "along c", "isotope": "191Ir", "quadrupole_coupling_size_MHz": 546, "highest_NQR_line_MHz": 273}, "Ir3": {"Vzz_1e21_V_per_m2": -28.2, "asymmetry": 0.77, "Vzz_axis": "along c (towards a neighbouring Ga)", "isotope": "191Ir", "quadrupole_coupling_size_MHz": 557, "highest_NQR_line_MHz": 304}, "Ga1": {"Vzz_1e21_V_per_m2": 1.7, "asymmetry": 0.0, "isotope": "69Ga", "quadrupole_coupling_size_MHz": 7.01, "highest_NQR_line_MHz": 3.51}, "Ga2": {"Vzz_1e21_V_per_m2": -3.4, "asymmetry": 0.01, "isotope": "69Ga", "quadrupole_coupling_size_MHz": 14.0, "highest_NQR_line_MHz": 7.02}}}, "ground_state": {"method": "r²SCAN", "program": "dft", "energy_above_hull_meV_per_atom": 73, "magnetic_order": "none"}, "notes_on_the_results": {"notes": ["By Löwdin's projections in the DFT code, Ir1's d orbitals hold 8.11 electrons, and dxy + dx²−y² − (dxz + dyz)/2 − dz² is −0.10, with z along the axis of Vzz; Ir2's d orbitals hold 8.10 electrons, and dxy + dx²−y² − (dxz + dyz)/2 − dz² is −0.12, with z along the axis of Vzz; Ir3's d orbitals hold 8.15 electrons, and dxy + dx²−y² − (dxz + dyz)/2 − dz² is +0.09, with z along the axis of Vzz. These counts move charge from anions to cations, so they compare only between sites with like neighbours, and to about 0.03 electron. A positive imbalance makes Vzz more positive, but uneven p orbitals, which aren't counted, often outweigh it.", "The gradient at Ir1, Ir2 and Ir3 is less sure than the known error says.", "At Y, Ti, Ga1 and Ga2, a coarser mesh of k-points may change the gradient by up to a quarter, or by 0.04 × 10²¹ V/m² where it is small."]}, "run_times": {"this_property": ["r²SCAN single point with electric field gradients (10 atoms, 2,250 k-points): 4.5 min on 4 vCPUs (Intel Xeon).", "r²SCAN single point with electric field gradients on a coarser k-mesh as a check (10 atoms, 968 k-points): 95 s on 4 vCPUs (Intel Xeon).", "r²SCAN single point (10 atoms, 486 k-points): 73 s on 4 vCPUs (Intel Xeon).", "Together these used 29 vCPU-minutes."]}}